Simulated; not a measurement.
{"series": "Loss of X from IrX4 as a radical, in the gas", "what_changes": "the ligand X", "about": "These values are gathered from the members' own records, and the series may have further members that aren't given here. A pair of members is compared in the methods that have both. The methods disagree on it if two put it in opposite orders, each by more than any stated margin, and it's otherwise too close to tell if one is within that margin. Signs are counted likewise. A percentage is null where the mean size is within the margin. Agreement between methods doesn't show that they're right.", "quantities": [{"quantity": "the reaction's enthalpy at 298 K, in kJ/mol", "methods_and_checks": ["Single points, in Gaussian bases, on PBE0-D3(BJ) structures, with shared vibrational and spin–orbit terms. CCSD(T) is in a triple-zeta basis, with MP2's correction to quadruple zeta. A member may never have been made. The check that follows covers only the members that are marked as within it. On 30 measured transition metals' bond enthalpies (nearly all to F, Cl or methyl, and none of them to Zr or Hf), ωB97M-V is off by a mean of 18 kJ/mol (4.8%), and passes the marks that were set beforehand."], "members": [{"member": "IrF4 (X = F)", "note": "The DFT code warned of IrF3 in CCSD(T) (reference not lowest), so that method's value is less sure.", "ωB97M-V": 372.7, "PBE0-D3(BJ)": 382.1, "r²SCAN-D4": 422.4, "ωB97M(2)": 375.8, "CCSD(T)": 374.2}, {"member": "IrCl4 (X = Cl)", "note": "In ωB97M-V the doublet of IrCl4 is only 17 kJ/mol higher, which is too little to be sure of its spin. CCSD(T) is unsure for IrCl4, whose T1 diagnostic is 0.040. The DFT code warned of IrCl3 in CCSD(T) (reference not lowest), so that method's value is less sure.", "ωB97M-V": 212.7, "PBE0-D3(BJ)": 237.3, "r²SCAN-D4": 264.2, "ωB97M(2)": 220.3, "CCSD(T)": 212.9}, {"member": "IrBr4 (X = Br)", "note": "The methods disagree on the spin of IrBr4: the quartet is lower in r²SCAN-D4. Every value is for the doublet. In ωB97M-V the singlet of IrBr3 is only 19 kJ/mol higher, which is too little to be sure of its spin. The DFT code warned of IrBr3 in CCSD(T) (reference not lowest), so that method's value is less sure.", "ωB97M-V": 161.8, "PBE0-D3(BJ)": 186.8, "r²SCAN-D4": 201.9, "ωB97M(2)": 188.4, "CCSD(T)": 174.4}, {"member": "IrI4 (X = I)", "note": "The methods disagree on the spin of IrI3: the singlet is lower in ωB97M(2). Every value is for the triplet. The DFT code warned of IrI3 in CCSD(T) (reference not lowest), so that method's value is less sure.", "ωB97M-V": 136.0, "PBE0-D3(BJ)": 162.8, "r²SCAN-D4": 169.6, "ωB97M(2)": 171.3, "CCSD(T)": 158.4}], "agreement": {"margin": 4.0, "all methods": {"on_each_member's_sign": {"agree": 4, "disagree": 0}, "on_each_pair's_order": {"agree": 6, "disagree": 0}}, "PBE0-D3(BJ) against ωB97M-V": {"on_each_member's_sign": {"agree": 4, "disagree": 0}, "on_each_pair's_order": {"agree": 6, "disagree": 0}, "mean_difference": 21.5, "mean_absolute_difference_as_percent_of_the_mean_size": 9.7, "mean_absolute_difference_in_changes_between_members_as_percent_of_their_mean_size": 6.9}, "r²SCAN-D4 against ωB97M-V": {"on_each_member's_sign": {"agree": 4, "disagree": 0}, "on_each_pair's_order": {"agree": 6, "disagree": 0}, "mean_difference": 43.7, "mean_absolute_difference_as_percent_of_the_mean_size": 19.8, "mean_absolute_difference_in_changes_between_members_as_percent_of_their_mean_size": 8.3}, "ωB97M(2) against ωB97M-V": {"on_each_member's_sign": {"agree": 4, "disagree": 0}, "on_each_pair's_order": {"agree": 6, "disagree": 0}, "mean_difference": 18.2, "mean_absolute_difference_as_percent_of_the_mean_size": 8.2, "mean_absolute_difference_in_changes_between_members_as_percent_of_their_mean_size": 15.2}, "CCSD(T) against ωB97M-V": {"on_each_member's_sign": {"agree": 4, "disagree": 0}, "on_each_pair's_order": {"agree": 6, "disagree": 0}, "mean_difference": 9.18, "mean_absolute_difference_as_percent_of_the_mean_size": 4.2, "mean_absolute_difference_in_changes_between_members_as_percent_of_their_mean_size": 10.2}}}, {"quantity": "the length of the bond that breaks, in Å", "methods_and_checks": ["Relaxed in PBE0-D3(BJ), in the DFT code. On 33 measured gas-phase bond lengths, PBE0-D3(BJ) is off by a mean of 0.009 Å (0.5%), and passes the marks that were set beforehand."], "members": [{"member": "IrF4 (X = F)", "PBE0-D3(BJ)": 1.83}, {"member": "IrCl4 (X = Cl)", "PBE0-D3(BJ)": 2.214}, {"member": "IrBr4 (X = Br)", "PBE0-D3(BJ)": 2.336}, {"member": "IrI4 (X = I)", "PBE0-D3(BJ)": 2.526}]}]}